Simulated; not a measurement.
{"material": "amorphous SiO₂/largely crystalline HfO₂ with an oxide layer of Sr", "family": "dipole layers between amorphous silica and largely crystalline hafnia", "design": {"dopant": "Sr", "codopant": null, "share": 50}, "added_cations_1e14_per_cm2": {"Sr": 7.26}, "method": "Learned potentials made this structure. NEP89 quenched the two films, and PET-MAD relaxed them, and then, with every mass set to 25 u, melted the middle of the stack at 5000 K, held it at 3200 K for 4.5 ps, cooled it to 1400 K in 9 ps and then to 100 K, and relaxed it. r²SCAN at 500 eV (PAW, Γ point, dipole correction) then relaxed it for up to 12 steps, towards 0.12 eV/Å. Atoms tagged 0 stayed where the potentials put them, and those tagged 2 moved as one body. The undoped stacks' and crystalline oxides' values were calculated beforehand in the DFT code, with the same PAW files. A threshold shift is the vacuum step of a blank, which is the same stack with a layer of HfO₂, less this stack's.", "check_against_measurements": "This method missed its check: for six elements, differences between mean shifts were 0.32 V off, where 0.25 was allowed and predicting no change gives 0.44. That supports a large change's direction, and not its size. The other quantities are unchecked. Measured with Sr alone, in other stacks: the most negative of five caps of unknown dose (Kirsch et al., Applied Physics Letters, 2008), whose shifts were 0.25 to 0.6 V in size (Sivasubramani et al., VLSI Symposium 2007).", "limits": "There is no silicon channel, gate metal or fixed charge, and the layer was put at the interface by hand. The potentials have no explicit long-range electrostatics. PET-MAD's energies favour large dipoles more than r²SCAN's do, so it probably exaggerates differences between layers. The slab's free faces can set its gap. The melt's height is fixed by an assumed volume for each oxide, which the added thickness mostly repeats.", "note": "This is one small glass. Its step scatters from glass to glass by 0.6 to 1.2 V, depending on the layer, so only the mean of many is a prediction. A state's shares are as the DFT code divides it among the atoms, and another division would give other shares.", "zero_of_the_shifts": "The blank only adds HfO₂ to HfO₂, which should shift nothing, yet its vacuum step lies 0.26 ± 0.05 V from that of the stack with no layer, for an unknown cause. So the zero of these shifts is unsure by about that much, and those from the blank were mostly more negative than the measured ones.", "threshold_shift_of_all_cells_V": {"mean": -1.185, "standard_error": 0.085, "cells": 127, "mean_from_the_stack_with_no_layer": -0.909}, "r2SCAN": {"vacuum_step_hafnia_less_silica_eV": -0.464, "slab_gap_eV": 3.949, "highest_filled_state_shares": {"O": 0.96, "Si": 0.0, "Hf": 0.04, "Sr": 0.0}, "lowest_empty_state_shares": {"O": 0.61, "Si": 0.07, "Hf": 0.13, "Sr": 0.19}, "threshold_shift_V": -1.037, "largest_force_left_eV_per_angstrom": 0.057, "dopants": {"Sr": {"effective_coordination_number": 5.35, "oxygen_bond_angstrom": 2.539, "share_of_its_oxygens_on_Si": 0.45, "share_of_its_oxygens_on_Hf": 0.58}}, "Si_O_Si_bridges": 44, "oxygens_on_one_Si": 8, "O_O_bonds": 0}, "structure_from_the_learned_potentials": {"cell_angstrom": [10.5, 10.5, 29.0], "elements": "O Si O O O O Si O O O Si O O O Si O O Si O Si O Si O O O Si O Si Si O Si Si O O O O Si O O O O O Si O O O O O Si Si Si Si O O O O O O O O Si O O Si Si Si O O Si O Si O O Hf O Hf Hf Hf Hf O Hf O Hf Hf O O Hf O Hf O Hf O Hf O O Hf O O O Hf O Hf O O O O O O O O O O Hf O O O O O O O O O O O Hf Hf Hf O Hf O O Hf O O O O Hf O Hf O Hf O O O O O O Sr Sr O Sr Sr Sr Sr Sr Sr O O O O", "tags": "0101000010011010010001010111010000100011110111101101010110111110100100111122112212211212121122221111122122211221212221111222122111121211122221211111111111111111", "positions_angstrom": [[2.121, 7.28, 5.173], [6.688, 8.394, 9.834], [10.264, 1.556, 7.908], [6.102, 5.209, 13.742], [2.691, 8.242, 7.662], [8.355, 8.876, 6.727], [4.831, 10.38, 6.056], [0.05, 10.174, 5.947], [6.824, 0.928, 14.509], [6.27, 8.581, 8.295], [0.687, 0.964, 6.684], [3.236, 8.584, 11.915], [1.126, 2.199, 9.915], [10.127, 7.461, 5.544], [1.992, 7.653, 11.406], [0.096, 8.623, 7.96], [5.405, 4.219, 6.323], [6.231, 5.335, 9.874], [1.073, 3.748, 7.513], [0.381, 2.865, 8.667], [3.674, 9.359, 5.478], [8.521, 3.319, 10.291], [3.021, 3.514, 5.65], [0.736, 8.253, 12.212], [0.8, 4.905, 5.189], [5.213, 4.259, 12.711], [7.208, 7.023, 15.208], [6.086, 1.06, 13.102], [0.868, 6.426, 5.756], [5.414, 4.893, 11.236], [1.425, 3.586, 5.937], [3.498, 0.993, 8.279], [4.831, 1.484, 5.582], [4.603, 10.494, 7.649], [7.068, 0.637, 11.909], [6.742, 6.724, 6.565], [9.913, 8.779, 6.497], [4.023, 2.496, 7.881], [3.388, 1.026, 9.905], [2.87, 3.533, 11.082], [7.919, 9.428, 10.055], [7.252, 4.12, 9.636], [6.857, 8.356, 6.809], [2.376, 6.149, 11.873], [1.034, 4.338, 13.087], [9.745, 3.802, 9.332], [6.964, 6.794, 10.159], [1.055, 6.288, 7.375], [2.365, 4.545, 12.244], [5.816, 6.737, 14.462], [1.317, 7.613, 8.265], [10.017, 9.202, 12.786], [0.813, 2.128, 5.534], [10.398, 10.082, 14.083], [2.126, 0.716, 7.427], [4.837, 10.448, 12.937], [5.582, 2.667, 12.951], [6.137, 9.443, 5.813], [8.426, 1.679, 10.062], [1.592, 7.517, 9.852], [4.787, 8.931, 12.254], [8.707, 3.67, 11.839], [3.693, 4.494, 13.272], [5.452, 5.758, 6.936], [8.258, 0.288, 10.867], [3.242, 7.932, 6.145], [4.287, 6.706, 6.329], [5.522, 8.885, 10.832], [4.372, 2.923, 6.338], [5.309, 5.519, 8.543], [2.401, 1.95, 10.866], [8.82, 8.197, 13.14], [7.836, 2.008, 19.993], [10.067, 3.431, 16.353], [2.56, 3.383, 21.806], [4.311, 4.798, 22.292], [4.308, 5.752, 18.596], [9.485, 3.265, 19.705], [4.31, 10.045, 22.305], [6.065, 5.91, 22.012], [6.006, 8.369, 19.674], [9.559, 3.38, 21.81], [0.81, 4.795, 22.292], [2.473, 8.376, 19.714], [2.69, 4.423, 18.271], [2.56, 0.658, 22.009], [9.488, 8.601, 19.7], [4.309, 8.671, 23.777], [4.394, 0.538, 18.381], [7.806, 3.422, 23.765], [3.817, 8.424, 16.595], [5.818, 4.47, 17.957], [9.561, 2.129, 23.394], [2.56, 8.631, 21.822], [4.307, 3.426, 23.763], [0.811, 10.043, 22.305], [0.826, 4.611, 20.143], [4.298, 9.773, 20.121], [0.717, 5.169, 16.317], [1.022, 5.581, 18.315], [9.669, 4.592, 18.149], [7.812, 4.795, 22.295], [0.81, 6.229, 23.823], [7.86, 9.875, 20.234], [4.311, 0.986, 23.822], [6.058, 3.385, 21.808], [6.058, 8.633, 21.822], [9.052, 2.077, 17.65], [7.75, 4.512, 20.135], [0.811, 0.985, 23.824], [0.813, 3.424, 23.763], [0.826, 9.678, 20.153], [2.561, 7.376, 23.401], [4.422, 4.525, 20.198], [7.816, 6.229, 23.826], [9.56, 0.652, 22.014], [6.062, 0.658, 22.012], [2.417, 8.458, 15.286], [8.635, 3.894, 15.145], [6.204, 9.803, 18.276], [4.42, 1.988, 19.928], [9.562, 5.908, 22.008], [9.559, 8.629, 21.821], [4.31, 6.23, 23.821], [6.095, 3.234, 19.668], [7.809, 10.043, 22.307], [6.061, 2.133, 23.393], [0.56, 7.323, 19.238], [2.566, 2.931, 19.65], [0.681, 2.13, 19.558], [4.392, 10.283, 16.3], [2.561, 2.134, 23.391], [2.822, 9.487, 18.111], [2.559, 5.91, 22.007], [2.712, 6.921, 17.87], [2.838, 1.724, 18.004], [7.767, 0.614, 18.576], [7.811, 0.984, 23.827], [9.562, 7.376, 23.401], [0.811, 8.671, 23.777], [6.062, 7.378, 23.403], [7.85, 7.428, 19.474], [7.806, 8.67, 23.779], [5.482, 7.316, 17.898], [5.477, 7.857, 13.278], [4.534, 6.679, 15.425], [4.208, 7.203, 20.053], [0.795, 0.526, 17.743], [10.296, 2.116, 13.139], [9.62, 10.419, 11.687], [8.106, 9.364, 15.159], [7.633, 6.006, 17.612], [2.215, 6.132, 14.778], [2.392, 0.224, 14.438], [6.467, 2.933, 15.882], [8.755, 5.617, 13.321], [2.027, 1.331, 12.275], [6.136, 1.796, 17.987], [0.654, 2.03, 15.547], [9.184, 9.675, 17.958]]}, "structure_after_r2SCAN": {"cell_angstrom": [10.5, 10.5, 29.0], "elements": "O Si O O O O Si O O O Si O O O Si O O Si O Si O Si O O O Si O Si Si O Si Si O O O O Si O O O O O Si O O O O O Si Si Si Si O O O O O O O O Si O O Si Si Si O O Si O Si O O Hf O Hf Hf Hf Hf O Hf O Hf Hf O O Hf O Hf O Hf O Hf O O Hf O O O Hf O Hf O O O O O O O O O O Hf O O O O O O O O O O O Hf Hf Hf O Hf O O Hf O O O O Hf O Hf O Hf O O O O O O Sr Sr O Sr Sr Sr Sr Sr Sr O O O O", "tags": "0101000010011010010001010111010000100011110111101101010110111110100100111122112212211212121122221111122122211221212221111222122111121211122221211111111111111111", "positions_angstrom": [[2.121, 7.28, 5.173], [6.736, 8.352, 9.816], [10.264, 1.556, 7.908], [6.093, 5.148, 13.689], [2.691, 8.242, 7.662], [8.355, 8.876, 6.727], [4.831, 10.38, 6.056], [0.05, 10.174, 5.947], [6.904, 0.931, 14.443], [6.27, 8.581, 8.295], [0.687, 0.964, 6.684], [3.248, 8.642, 11.806], [1.119, 2.191, 9.909], [10.127, 7.461, 5.544], [2.029, 7.659, 11.378], [0.096, 8.623, 7.96], [5.405, 4.219, 6.323], [6.261, 5.3, 9.838], [1.073, 3.748, 7.513], [0.381, 2.865, 8.667], [3.674, 9.359, 5.478], [8.499, 3.284, 10.233], [3.021, 3.514, 5.65], [0.774, 8.192, 12.232], [0.8, 4.905, 5.189], [5.222, 4.202, 12.644], [7.22, 7.004, 15.074], [6.15, 1.016, 13.046], [0.868, 6.426, 5.756], [5.443, 4.861, 11.187], [1.425, 3.586, 5.937], [3.498, 0.993, 8.279], [4.831, 1.484, 5.582], [4.603, 10.494, 7.649], [7.141, 0.58, 11.866], [6.742, 6.724, 6.565], [9.913, 8.779, 6.497], [4.023, 2.496, 7.881], [3.394, 1.017, 9.894], [2.911, 3.573, 10.929], [7.98, 9.371, 10.017], [7.237, 4.062, 9.538], [6.857, 8.356, 6.809], [2.508, 6.172, 11.813], [1.014, 4.381, 12.875], [9.74, 3.8, 9.31], [7.023, 6.747, 10.114], [1.055, 6.288, 7.375], [2.399, 4.552, 12.12], [5.813, 6.683, 14.384], [1.317, 7.613, 8.265], [10.071, 9.205, 12.759], [0.813, 2.128, 5.534], [10.453, 10.112, 14.032], [2.126, 0.716, 7.427], [4.899, 10.416, 12.882], [5.608, 2.615, 12.88], [6.137, 9.443, 5.813], [8.451, 1.64, 10.01], [1.563, 7.504, 9.844], [4.798, 8.909, 12.201], [8.644, 3.661, 11.773], [3.69, 4.407, 13.181], [5.452, 5.758, 6.936], [8.322, 0.24, 10.816], [3.242, 7.932, 6.145], [4.287, 6.706, 6.329], [5.573, 8.838, 10.804], [4.372, 2.923, 6.338], [5.309, 5.519, 8.543], [2.431, 1.987, 10.819], [8.852, 8.226, 13.094], [7.864, 2.138, 19.748], [10.12, 3.538, 16.142], [2.598, 3.522, 21.532], [4.348, 4.937, 22.018], [4.336, 5.874, 18.298], [9.526, 3.364, 19.456], [4.347, 10.184, 22.031], [6.102, 6.049, 21.738], [6.027, 8.504, 19.417], [9.596, 3.519, 21.536], [0.847, 4.934, 22.018], [2.503, 8.502, 19.447], [2.719, 4.559, 17.949], [2.597, 0.797, 21.735], [9.517, 8.732, 19.443], [4.346, 8.81, 23.503], [4.429, 0.676, 18.132], [7.844, 3.561, 23.491], [3.89, 8.531, 16.384], [5.853, 4.591, 17.697], [9.598, 2.268, 23.12], [2.597, 8.77, 21.548], [4.344, 3.565, 23.489], [0.849, 10.182, 22.031], [0.896, 4.763, 19.867], [4.325, 9.899, 19.847], [0.67, 5.337, 16.048], [1.05, 5.72, 18.051], [9.717, 4.695, 17.911], [7.85, 4.934, 22.021], [0.847, 6.368, 23.549], [7.915, 10.026, 19.963], [4.348, 1.126, 23.548], [6.095, 3.524, 21.534], [6.095, 8.772, 21.548], [9.138, 2.188, 17.456], [7.784, 4.651, 19.841], [0.848, 1.124, 23.55], [0.85, 3.563, 23.489], [0.859, 9.809, 19.872], [2.598, 7.515, 23.127], [4.43, 4.656, 19.908], [7.853, 6.368, 23.552], [9.597, 0.791, 21.74], [6.1, 0.797, 21.738], [2.578, 8.543, 15.0], [8.691, 3.892, 14.913], [6.248, 9.935, 18.017], [4.458, 2.119, 19.673], [9.599, 6.047, 21.734], [9.596, 8.768, 21.546], [4.348, 6.37, 23.547], [6.128, 3.362, 19.411], [7.846, 10.182, 22.033], [6.098, 2.272, 23.118], [0.562, 7.461, 18.94], [2.624, 3.097, 19.38], [0.746, 2.276, 19.334], [4.441, 10.401, 16.064], [2.598, 2.273, 23.117], [2.856, 9.617, 17.841], [2.596, 6.049, 21.733], [2.73, 7.069, 17.62], [2.878, 1.859, 17.744], [7.801, 0.749, 18.324], [7.848, 1.123, 23.553], [9.599, 7.515, 23.127], [0.848, 8.81, 23.503], [6.1, 7.518, 23.129], [7.872, 7.575, 19.244], [7.843, 8.809, 23.505], [5.523, 7.466, 17.648], [5.422, 7.784, 13.203], [4.539, 6.609, 15.356], [4.235, 7.324, 19.775], [0.825, 0.647, 17.554], [10.284, 2.136, 13.036], [9.704, 10.386, 11.607], [8.161, 9.378, 15.165], [7.702, 6.078, 17.473], [2.241, 6.238, 14.579], [2.478, 0.373, 14.377], [6.492, 3.046, 15.64], [8.812, 5.666, 13.192], [2.082, 1.425, 12.25], [6.176, 1.932, 17.743], [0.724, 2.143, 15.368], [9.199, 9.784, 17.676]]}, "run_times": ["melt and quench of 2 cells with the learned potential PET-MAD, 64 runs (160 atoms): 2,060 to 5,392 s each on 4 vCPUs (AMD EPYC, Intel Xeon).", "r²SCAN relaxation, 127 runs (160 atoms): 83 to 706 s each on 16 vCPUs (AMD EPYC, Intel Xeon).", "HSE06 single point, 4 runs (160 atoms): 406 to 810 s each on 16 vCPUs (AMD EPYC, Intel Xeon)."]}